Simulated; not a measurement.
{"formula": "Y3Ge5", "space_group": "Fdd2", "property": "surface energy and work function", "of": {"face": "(1 0 1)", "terminations": ["half a plane of Ge, with Ge at 0.51 Å and Ge at 0.61 Å beneath it as cut", "half a plane of Ge, with 2 Ge at 1.40 Å beneath it as cut"]}, "method": {"name": "r²SCAN on a slab", "program": "dft", "known_error": "In our r²SCAN tests, work functions were 0.2 eV too low on average and up to 0.7 (37 faces of 16 crystals), and five elements' mean surface energies within 21% of measurement; compounds' are untested."}, "notes": ["The surface stress is rough: in our test on one face of a metal, it went from 0.8 to 1.9 N/m with the mesh and the thickness.", "The cut leaves half of one plane on each side, and a face that ends in a whole plane can have very different values.", "The cut breaks 24.7 Y–Ge (2.95 to 3.47 Å) and 4.6 Ge–Ge (2.54 to 2.63 Å) bonds per nm², for the two new faces together.", "The slab's two sides differ, so its energy and stress are their means, and any pair of numbers is in the order of the terminations.", "The slab is bare and stoichiometric. A learned potential (PET-OMat) chose its cut and starting positions, from which r²SCAN relaxed it, with its middle held. A reconstruction may have been missed, and no other thickness was tried."], "caution": "Some of these results are doubtful; see the notes after them.", "structure": {"cell": {"a": 5.77, "b": 17.347, "c": 13.751}, "sites": [["Y", "8a", 0, 0, 0], ["Y", "16b", 0.0112, 0.1675, 0.5075], ["Ge", "8a", 0, 0, 0.444], ["Ge", "16b", -0.0025, 0.1627, 0.0864], ["Ge", "16b", 0.0569, 0.1845, 0.9057]], "relaxed_in": "r²SCAN", "starting_structure": "a calculated one from the Materials Project", "slab": {"atoms": 64, "thickness_A": 10.6, "surface_cell": {"a": 7.46, "b": 17.35, "gamma": 90.0}}}, "values": {"mean_surface_energy_J_per_m2": 0.86, "work_function_eV": [3.9, 3.89], "mean_tensile_surface_stress_averaged_over_directions_N_per_m": 1.5, "outer_atoms_move_out_from_slab_middle_A": [{"Ge": -0.2}, {"Ge": -0.99}]}, "ground_state": {"method": "r²SCAN", "program": "dft", "energy_above_hull_meV_per_atom": 0, "magnetic_order": "none"}, "notes_on_the_results": {"notes": ["Relaxing forms new Ge–Ge bonds of 2.41 Å in place of severed ones.", "It moves Ge atoms by up to 1.7 Å, so the values are of a face that has rearranged, and may no longer end as it was cut.", "Another cut of this face gives 0.91 J/m², as the mean of its two sides.", "The remaining notes are on the crystal's structure and ground state.", "Learned potentials relaxed some other structures of this formula and put them higher, and DFT didn't calculate them, so one may still be lower."]}, "run_times": {"this_property": ["The learned potential PET-OMat, first guess at the structure, which DFT may not use (16 atoms): 10 s on 4 vCPUs (AMD EPYC).", "The learned potential PET-OMat, screening and relaxations of candidate slabs, 3 runs (at most 112 atoms): from 51 s (1 face) to 4.1 min (16 faces) on 16 vCPUs, summing to 6.0 min.", "r²SCAN relaxation in a fixed cell, 5 runs (cell with vacuum): from 5.9 min (32 atoms, 35 k-points, 6 steps) to 27 min (64 atoms, 14 k-points, 5 steps) on 16 vCPUs (AMD EPYC), summing to 97 min.", "r²SCAN single point, 8 runs: from 70 s (16 atoms, 750 k-points) to 9.3 min (64 atoms, 32 k-points, cell with vacuum) on 16 vCPUs (AMD EPYC), summing to 38 min.", "Together these used 37 vCPU-hours.", "These runs were for 5 cuts of its faces together."]}}